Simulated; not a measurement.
{"formula": "V4O7F5", "space_group": "P1", "property": "altermagnetism and spin splitting", "method": {"name": "r²SCAN+U (U = 1 eV on V)", "program": "dft", "known_error": "Its classing of a given order agreed with a second analysis for all 137 antiferromagnets in our tests, so it is as sure as the calculated order and structure."}, "notes": ["The remaining notes are on the crystal's structure and ground state.", "r²SCAN+U can choose the wrong magnetic order, or give one to a crystal that really has none.", "A U can give moments to a compound with one d electron that really has none, as it does the metal SrVO₃, and VO₂, whose ions really pair."], "values": {"is_altermagnet": false, "largest_spin_moment_within_a_sphere_μB": 0.65}, "structure": {"cell": {"a": 5.224, "b": 5.113, "c": 8.916, "alpha": 74.81, "beta": 72.62, "gamma": 60.97}, "sites": [["V", "1a", 0, 0, 0], ["V", "1a", 0.211, 0.2252, 0.2392], ["V", "1a", 0.4349, 0.4409, 0.5109], ["V", "1a", 0.7147, 0.678, 0.7599], ["O", "1a", 0.0694, 0.0297, 0.1846], ["O", "1a", 0.119, 0.4902, 0.6374], ["O", "1a", 0.1489, 0.5177, 0.1079], ["O", "1a", 0.3389, 0.9211, 0.8924], ["O", "1a", 0.4092, 0.3369, 0.3584], ["O", "1a", 0.5735, 0.5469, 0.6778], ["O", "1a", 0.8046, 0.3617, 0.9384], ["F", "1a", 0.3387, 0.8379, 0.4325], ["F", "1a", 0.6059, -0.0161, 0.1469], ["F", "1a", 0.6725, 0.0424, 0.6029], ["F", "1a", 0.8792, 0.3881, 0.3965], ["F", "1a", 0.8929, 0.8542, 0.8656]], "relaxed_in": "r²SCAN+U (U = 1 eV on V)", "starting_structure": "a calculated one from the Alexandria database"}, "ground_state": {"method": "r²SCAN+U", "program": "dft", "energy_above_hull_meV_per_atom": 5, "magnetic_order": "antiferromagnetic"}, "notes_on_the_results": {"notes": ["In the calculated order, spins are opposed in all of the V4–V4 pairs at 5.11 Å and in none at 5.22 Å. An element's sites are numbered as they come in the structure. The real crystal's pattern can be another.", "It isn't an altermagnet, since a translation takes one spin's atoms to the other's, which makes the two spins' bands the same at every k-point. None of the orders that were searched is one."]}}